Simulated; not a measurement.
{"formula": "Sr3Ni2Ga9", "space_group": "Immm", "property": "Bader charges", "method": {"name": "r²SCAN, with Bader's analysis of the density", "program": "our DFT code", "known_error": "In our tests on over 100 crystals, our DFT code's and VASP's mean charges of an element differed by 0.01 e in the median, and by about 0.3 e at most, in perchlorates, where our DFT code's match a calculation with all the electrons."}, "notes": ["Sites are numbered by element in the order of the structure's list, and are given only where an element's atoms differ by 0.05 e or more.", "A Bader charge is not an oxidation state: in a salt it's usually smaller, and in an alloy it also counts how the atoms share the space.", "Our own script averages the atoms' charges, and gives any maximum of the density on a bond between two like atoms of a non-metal or metalloid to those atoms.", "Electrons between the atoms, as in an electride, count as an atom's unless the density has a maximum there."], "values": {"mean_charges_e": {"Sr": 1.32, "Ni": -0.49, "Ga": -0.33}, "charges_of_unlike_sites_e": {"Ga1": -0.4, "Ga2": -0.25, "Ga3": -0.4}, "mean_basin_volumes_Å3": {"Sr": 18.8, "Ni": 16.7, "Ga": 21.0}}, "structure": {"cell": {"a": 4.241, "b": 10.614, "c": 12.375}, "sites": [["Sr", "2a", 0, 0, 0], ["Sr", "4i", 0, 0, 0.3094], ["Ni", "4h", 0, 0.2269, 0.5], ["Ga", "2d", 0.5, 0, 0.5], ["Ga", "8l", 0, 0.2873, 0.1134], ["Ga", "8l", 0, 0.3415, 0.3313]], "relaxed_in": "r²SCAN", "starting_structure": "a calculated one from the Alexandria database"}, "ground_state": {"method": "r²SCAN", "program": "our DFT code", "energy_above_hull_meV_per_atom": 114, "magnetic_order": "none"}, "run_times": {"this_property": ["Our DFT code, r²SCAN single point with Bader charges (14 atoms, 324 k-points): 19 s on 16 vCPUs (Intel Xeon)."]}}